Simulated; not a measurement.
{"material": "P6₃/mmc Ti₂AlN(0001) on P6₃/mmc Co(0001)", "family": "joints between two conductors", "design": {"substrate": "Co", "film": "Ti2AlN", "fit": 1}, "method": "One abrupt interface between two stoichiometric slabs in vacuum, at 0 K, with the film strained to the substrate. Indices are on the axes of each space group's standard setting. Each crystal was relaxed beforehand in r²SCAN+rVV10 in VASP. The learned potential PET-MAD ranked its faces and endings, and with D3 chose the arrangement, and but for magnetic metals and some other magnets set the film's thinning and inner displacements and each slab's far face, which DFT holds as they are. r²SCAN+rVV10 in our DFT code (PAW, 480 eV, dipole correction) relaxed up to 6 Å on each side of the interface, and the same atoms of each slab alone, for up to three pairs of endings. The values are those of the pair with the highest work of separation less the cost of its two cuts, which is the potential's less what the bare slabs gain in DFT.", "check_against_measurements": {"summary": "The works were compared with published values for 30 pairs. The 6 pairs of solid elements, whose values rest on estimated surface energies, were 0.27 J/m² off (root mean square), but the 24 of a metal on a carbide, nitride or boride, mostly measured as liquid drops and then raised by 28% (the median by which the solid metals' calculated surface energies exceed their liquids' measured surface tensions), were 1.3 J/m² too high on average, and their differences hardly beat predicting none (1.15 against 1.26 J/m²). The work functions of 41 faces, nearly all of elements, were 0.31 eV off, and 0.11 eV too low on average. Works between other compounds, and the distance, are unchecked. About a fifth of the library was added after this comparison: most of its magnets, ordered alloys and semimetals, every crystal of over 24 atoms, and those with Pr, Nd or a noble gas.", "properties": {"work of separation": {"bar": "missed, with an error in a change of 1.18 J/m², against a bar of 0.45 and 1.44 for predicting no change", "least_change_taken_as_resolved": "1.45 J/m²"}, "contact potential": {"bar": "missed, with an error in a change of 0.41 eV, against a bar of 0.30 and 0.82 for predicting no change", "least_change_taken_as_resolved": "0.45 eV"}}}, "warnings": ["Nothing tests how far the two crystals would react in time, or whether this interface could be grown. Other faces, endings or oxygen contents can give very different values."], "substrate": {"formula": "Co", "space_group": "P6_3/mmc", "lattice_lengths_A": [2.466, 2.466, 4.003], "face": "(0001)", "cells_in_the_ending": 1, "outer_planes_before_relaxing": "Co, Co at 2.0 Å", "bare_work_function_eV": 5.08}, "film": {"formula": "Ti2AlN", "space_group": "P6_3/mmc", "lattice_lengths_A": [2.975, 2.975, 13.605], "face": "(0001)", "cells_in_the_ending": 1, "outer_planes_before_relaxing": "Ti, N at 1.2 Å, Ti at 2.3 Å", "on_the_relaxed_bare_face": "each element's outermost atom lies at a depth of 0.0 Å for Ti, 1.2 Å for N and 4.7 Å for Al", "note": "The lattice lengths are the unstrained crystal's, and the bare levels the strained film's.", "bare_work_function_eV": 4.97}, "fit": "3 cells of Ti₂AlN(0001) on 4 of Co(0001), with [01-10] along [11-20], in 21.1 Å² and 48 atoms; the film is strained by −4.3% and −4.3% in the plane and +2.5% along its normal", "values": {"work_of_separation_J_per_m2": 5.36, "shortest_distance_across_A": 2.39, "contact_potential_eV": -0.11}, "standard_errors": {}, "definitions": {"work_of_separation_J_per_m2": "The energy to part the interface into two relaxed slabs, with the film still strained.", "shortest_distance_across_A": "The shortest distance between an atom of the substrate and one of the film.", "contact_potential_eV": "The film's work function less the substrate's, on the bare faces that join."}, "search": ["the learned potential PET-MAD, with D3's dispersion, relaxed 32 placings of 2 pairs of endings, and has a work of separation of 6.66 J/m² for this one", "Co ends, before relaxing and in one cell of its face, in Co, Co at 2.0 Å", "Ti₂AlN ends, before relaxing and in one cell of its face, in Ti, N at 1.2 Å, Ti at 2.3 Å", "the potential has no spin, and was given Ni in place of Co", "in the search, ferromagnetic Co kept its bulk's structure throughout"], "other_endings": [], "bonding": "shortest distance across 2.39 Å (Ti–Co, the film's atom first); contacts within 1.17 times their covalent radii and 0.7 Å of both atoms' shortest: Ti–Co 57.0 per nm² at 2.39–3.05 Å", "structure": {"cell_A": [[4.933, 0.0, 0.0], [-2.466, 4.272, 0.0], [0.0, 0.0, 38.4]], "symbols": "Co Co Co Co Co Co Co Co Co Co Co Co Co Co Co Co Co Co Co Co Co Co Co Co Al Ti N Ti Al Ti N Ti Al Ti N Ti Al Ti N Ti Al Ti N Ti Al Ti N Ti", "substrate_atoms": 24, "positions_from_the_learned_potential_A": [[-0.0, 1.42, 7.36], [1.23, 0.71, 9.36], [-0.0, 1.42, 11.37], [1.23, 0.71, 13.37], [-0.0, 1.42, 15.37], [1.23, 0.71, 17.37], [-1.23, 3.56, 7.36], [-0.0, 2.85, 9.36], [-1.23, 3.56, 11.37], [-0.0, 2.85, 13.37], [-1.23, 3.56, 15.37], [-0.0, 2.85, 17.37], [2.47, 1.42, 7.36], [3.7, 0.71, 9.36], [2.47, 1.42, 11.37], [3.7, 0.71, 13.37], [2.47, 1.42, 15.37], [3.7, 0.71, 17.37], [1.23, 3.56, 7.36], [2.47, 2.85, 9.36], [1.23, 3.56, 11.37], [2.47, 2.85, 13.37], [1.23, 3.56, 15.37], [2.47, 2.85, 17.37], [0.35, 0.68, 31.04], [-0.48, 2.11, 28.78], [1.17, 2.11, 27.57], [0.34, 0.69, 26.37], [-0.48, 2.11, 24.12], [0.35, 0.69, 21.88], [1.17, 2.11, 20.66], [-0.49, 2.09, 19.47], [2.82, 2.11, 31.04], [1.99, 3.53, 28.78], [-1.3, 3.53, 27.57], [2.81, 2.11, 26.37], [1.99, 3.54, 24.12], [2.81, 2.12, 21.88], [-1.3, 3.53, 20.65], [1.97, 3.56, 19.47], [0.35, 3.53, 31.04], [1.99, 0.68, 28.78], [3.63, 0.69, 27.57], [0.34, 3.53, 26.37], [1.99, 0.69, 24.12], [0.34, 3.52, 21.88], [3.63, 0.69, 20.73], [2.02, 0.69, 19.48]], "relaxed_positions_A": [[0.0, 1.42, 7.36], [1.23, 0.71, 9.36], [0.0, 1.42, 11.37], [1.23, 0.71, 13.32], [-0.03, 1.46, 15.38], [1.1, 0.7, 17.35], [-1.23, 3.56, 7.36], [0.0, 2.85, 9.36], [-1.23, 3.56, 11.37], [0.0, 2.85, 13.32], [-1.24, 3.55, 15.38], [0.04, 2.94, 17.36], [2.47, 1.42, 7.36], [3.7, 0.71, 9.36], [2.47, 1.42, 11.37], [3.7, 0.71, 13.32], [2.43, 1.39, 15.38], [3.69, 0.71, 17.36], [1.23, 3.56, 7.36], [2.47, 2.85, 9.36], [1.23, 3.56, 11.37], [2.47, 2.84, 13.32], [1.26, 3.55, 15.38], [2.51, 2.75, 17.35], [0.36, 0.69, 31.15], [-0.46, 2.11, 28.89], [1.18, 2.11, 27.69], [0.36, 0.69, 26.48], [-0.47, 2.12, 24.24], [0.36, 0.69, 21.96], [1.18, 2.12, 20.74], [-0.48, 2.09, 19.54], [2.83, 2.11, 31.15], [2.0, 3.54, 28.89], [-1.29, 3.54, 27.69], [2.82, 2.11, 26.48], [2.0, 3.54, 24.24], [2.82, 2.12, 21.96], [-1.29, 3.54, 20.75], [1.99, 3.57, 19.55], [0.36, 3.53, 31.15], [2.0, 0.69, 28.89], [3.64, 0.69, 27.69], [0.36, 3.54, 26.48], [2.0, 0.69, 24.24], [0.35, 3.53, 21.96], [3.64, 0.69, 20.79], [2.03, 0.69, 19.55]], "largest_force_eV_per_A": 0.025}, "run_times": ["structure search with the learned potential PET-MAD and D3 (48 atoms): 107 s on 16 vCPUs (AMD EPYC).", "r²SCAN+rVV10 relaxation of a slab in our DFT code, 3 runs (24 to 48 atoms): 36 to 676 s each on 16 vCPUs (AMD EPYC, Intel Xeon).", "r²SCAN+rVV10 single point of a slab in our DFT code, 3 runs (24 to 48 atoms): 17 to 229 s each on 16 vCPUs (AMD EPYC)."]}